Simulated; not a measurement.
{"formula": "BaMg12", "space_group": "I4/mmm", "property": "surface energy and work function", "of": {"face": "(1 0 1)", "terminations": ["Mg, with 4 Mg at 0.74 Å beneath it as cut", "Mg, with BaMg4 at 1.44 Å beneath it as cut"]}, "method": {"name": "r²SCAN on a slab", "program": "dft", "known_error": "In our r²SCAN tests, work functions were 0.2 eV too low on average and up to 0.7 (37 faces of 16 crystals), and five elements' mean surface energies within 21% of measurement; compounds' are untested."}, "notes": ["The surface stress is rough: in our test on one face of a metal, it went from 0.8 to 1.9 N/m with the mesh and the thickness.", "The cut breaks 31.2 Mg–Mg (2.97 to 3.66 Å) and 10.9 Ba–Mg (3.77 to 4.02 Å) bonds per nm², for the two new faces together.", "The slab's two sides differ, so its energy and stress are their means, and any pair of numbers is in the order of the terminations.", "The slab is bare and stoichiometric. A learned potential (PET-OMat) chose its cut and starting positions, from which r²SCAN relaxed it, with its middle held. A reconstruction may have been missed, and no other thickness was tried."], "structure": {"cell": {"a": 10.571, "c": 5.941}, "sites": [["Ba", "2a", 0, 0, 0], ["Mg", "8f", 0.25, 0.25, 0.25], ["Mg", "8i", 0.3567, 0, 0], ["Mg", "8j", 0.2773, 0.5, 0]], "relaxed_in": "r²SCAN", "starting_structure": "a calculated one from the Open Quantum Materials Database", "slab": {"atoms": 26, "thickness_A": 10.4, "surface_cell": {"a": 8.04, "b": 8.04, "gamma": 82.2}}}, "values": {"mean_surface_energy_J_per_m2": 0.7, "work_function_eV": [3.72, 3.31], "mean_tensile_surface_stress_averaged_over_directions_N_per_m": 0.3, "outer_atoms_move_out_from_slab_middle_A": [{"Mg": -0.39}, {"Mg": -0.21}]}, "ground_state": {"method": "r²SCAN", "program": "dft", "energy_above_hull_meV_per_atom": 10, "magnetic_order": "none"}, "notes_on_the_results": {"notes": ["Another cut of this face gives 0.71 J/m², as the mean of its two sides."]}, "run_times": {"this_property": ["The learned potential PET-OMat, first guess at the structure, which DFT may not use (13 atoms): 10 s on 4 vCPUs (AMD EPYC).", "The learned potential PET-OMat, screening and relaxations of candidate slabs, 3 runs (at most 112 atoms): from 50 s (1 face) to 3.0 min (12 faces) on 16 vCPUs, summing to 5.4 min.", "r²SCAN relaxation in a fixed cell, 6 runs (cell with vacuum): from 24 s (26 atoms, 28 k-points, 4 steps) to 2.2 min (52 atoms, 14 k-points, 4 steps) on 16 vCPUs, summing to 7.1 min.", "r²SCAN single point, 11 runs: from 21 s (13 atoms, 637 k-points) to 1.9 min (52 atoms, 40 k-points, cell with vacuum) on 16 vCPUs, summing to 8.7 min.", "Together these used 5.7 vCPU-hours.", "These runs were for 6 cuts of its faces together."]}}